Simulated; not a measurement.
{"formula": "PbPt2O4", "space_group": "P-1", "property": "surface energy and work function", "of": {"face": "(1 0 -1)", "terminations": ["O, with O at 0.51 Å and 2 Pt at 0.93 Å beneath it as cut", "Pb, with O at 0.18 Å beneath it as cut"]}, "method": {"name": "r²SCAN on a slab", "program": "dft", "known_error": "In our r²SCAN tests, work functions were 0.2 eV too low on average and up to 0.7 (37 faces of 16 crystals), and five elements' mean surface energies within 21% of measurement; compounds' are untested."}, "notes": ["The surface stress is rough: in our test on one face of a metal, it went from 0.8 to 1.9 N/m with the mesh and the thickness.", "The cut breaks 7.3 Pb–O (2.40 to 2.71 Å) and 4.9 Pt–O (2.00 Å) bonds per nm², besides 4.9 Pb–O (2.78 Å) contacts, for the two new faces together.", "The slab's two sides differ, so its energy and stress are their means, and any pair of numbers is in the order of the terminations.", "The slab is bare and stoichiometric. A learned potential (PET-OMat) chose its cut and starting positions, from which r²SCAN relaxed it, with its middle held. A reconstruction may have been missed, and no other thickness was tried.", "The values leave out spin–orbit coupling."], "caution": "The crystal's structure or ground state is in some doubt; see the notes after the results.", "values": {"mean_surface_energy_J_per_m2": 1.13, "work_function_eV": [6.17, 4.56], "mean_tensile_surface_stress_averaged_over_directions_N_per_m": 0.6, "outer_atoms_move_out_from_slab_middle_A": [{"O": -0.06}, {"Pb": -0.07}]}, "structure": {"cell": {"a": 5.598, "b": 6.144, "c": 6.684, "alpha": 115.55, "beta": 96.9, "gamma": 109.07}, "sites": [["Pb", "2i", 0.3582, 0.7487, 0.6409], ["Pt", "1a", 0, 0, 0], ["Pt", "1b", 0, 0, 0.5], ["Pt", "1c", 0, 0.5, 0], ["Pt", "1e", 0.5, 0.5, 0], ["O", "2i", 0.0187, 0.36, 0.2233], ["O", "2i", 0.1324, 0.8945, 0.2238], ["O", "2i", 0.3344, 0.3349, 0.6578], ["O", "2i", 0.3731, 0.1563, 0.9962]], "relaxed_in": "r²SCAN", "starting_structure": "a calculated one from the Materials Project", "slab": {"atoms": 42, "thickness_A": 13.6, "surface_cell": {"a": 6.14, "b": 6.85, "gamma": 77.9}}}, "ground_state": {"method": "r²SCAN", "program": "dft", "energy_above_hull_meV_per_atom": 0, "magnetic_order": "none"}, "notes_on_the_results": {"notes": ["Another cut of this face gives 1.21 J/m², as the mean of its two sides.", "The remaining notes are on the crystal's structure and ground state.", "Learned potentials relaxed some other structures of this formula and put them higher, and DFT didn't calculate them, so one may still be lower."]}, "run_times": {"this_property": ["The learned potential PET-OMat, first guess at the structure, which DFT may not use (14 atoms): 11 s on 4 vCPUs (AMD EPYC).", "The learned potential PET-OMat, screening and relaxations of candidate slabs, 3 runs (at most 112 atoms): from 2.2 min (1 face) to 13 min (12 faces) on 16 vCPUs (AMD EPYC), summing to 18 min.", "r²SCAN relaxation in a fixed cell, 4 runs (cell with vacuum): from 74 s (28 atoms, 42 k-points, 6 steps) to 3.6 min (84 atoms, 18 k-points, 10 steps) on 16 vCPUs, summing to 9.3 min.", "r²SCAN relaxation in a fixed cell (42 atoms, 36 k-points, cell with vacuum, 7 steps): 6 s on one H100 GPU.", "r²SCAN single point, 10 runs: from 32 s (28 atoms, 540 k-points) to 4.7 min (84 atoms, 36 k-points, cell with vacuum) on 16 vCPUs, summing to 17 min.", "Together these used 12 vCPU-hours and 6 s of an H100.", "These runs were for 5 cuts of its faces together."]}}